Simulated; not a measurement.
{"formula": "CsInCl3", "space_group": "I4/m", "property": "the gap, split-off energies, and Rashba and valley splittings of an insulator", "method": {"name": "a study of the band edges with spin–orbit coupling, starting from the crystal as relaxed in r²SCAN+rVV10", "program": "dft", "settings": {"functional": "r2SCAN"}, "run_in": "r²SCAN with spin–orbit coupling", "as_run": ["The DFT code calculated the crystal again in r²SCAN with spin–orbit coupling, self-consistently and with no atom moved."], "in_general": "The DFT code finds the band edges self-consistently with spin–orbit coupling, on the ground state's structure. A Rashba or other linear coefficient is half the slope at which the spins' branches part, from where time reversal joins them. In r²SCAN, split-off energies lie typically 5% under the measurements in Carrier and Wei (arXiv:cond-mat/0403409). One giant Rashba splitting matches Sakano's photoemission (arXiv:1205.3005). The gaps are too narrow. The DFT code gives the levels and spins. Our own scripts take their differences and slopes, and take the crystal field out of a split-off energy by Hopfield's model."}, "notes": ["The DFT code calculated the crystal again in r²SCAN with spin–orbit coupling, self-consistently and with no atom moved.", "The crystal has an inversion, which with time reversal keeps every level twofold, so no band's spins are split."], "structure": {"cell": {"a": 16.86, "c": 10.983}, "sites": [["Cs", "4d", 0, 0.5, 0.25], ["Cs", "16i", 0.1095, 0.2113, 0.2206], ["In", "2a", 0, 0, 0], ["In", "2b", 0, 0, 0.5], ["In", "8h", 0.0915, 0.6927, 0], ["In", "8h", 0.2451, 0.4165, 0], ["Cl", "4e", 0, 0, 0.2704], ["Cl", "8h", 0.048, 0.8358, 0], ["Cl", "8h", 0.0513, 0.3523, 0], ["Cl", "8h", 0.1368, 0.5521, 0], ["Cl", "8h", 0.2349, 0.7394, 0], ["Cl", "8h", 0.3631, 0.5619, 0], ["Cl", "16i", 0.0929, 0.698, 0.2328]], "relaxed_in": "r²SCAN+rVV10", "starting_structure": "a calculated one from the Open Quantum Materials Database"}, "values": {"band_gap_with_spin–orbit_coupling_in_r²SCAN_in_eV": 2.11, "split-off_energy_of_the_valence_edge_in_r²SCAN_in_eV": null, "spin_splitting_at_the_valence_edge_in_r²SCAN_in_meV": 0, "linear_coefficient_of_the_valence_edge's_spin_splitting_in_r²SCAN_in_eV_Å": 0, "share_of_Rashba's_pattern_in_the_valence_edge's_spins_in_r²SCAN_in_%": 0, "share_of_the_valence_edge's_spins_on_one_axis_in_r²SCAN_in_%": null, "overall_share_of_the_valence_edge's_spins_on_one_axis_in_r²SCAN_in_%": null, "split-off_energy_of_the_conduction_edge_in_r²SCAN_in_eV": null, "spin_splitting_at_the_conduction_edge_in_r²SCAN_in_meV": 0, "linear_coefficient_of_the_conduction_edge's_spin_splitting_in_r²SCAN_in_eV_Å": 0, "share_of_Rashba's_pattern_in_the_conduction_edge's_spins_in_r²SCAN_in_%": 0, "share_of_the_conduction_edge's_spins_on_one_axis_in_r²SCAN_in_%": null, "overall_share_of_the_conduction_edge's_spins_on_one_axis_in_r²SCAN_in_%": null, "valley_splitting_of_the_valence_edge_in_r²SCAN_in_meV": 0}, "notes_on_the_results": {"notes": ["Band gap with the coupling: 2.11 eV, indirect, from the zone-boundary point k = (0.5, 0.5, 0) to the zone-boundary point k = (0.5, 0, 0.5), against 2.11 eV without it. Here k is in the reciprocal axes of the conventional cell.", "Without the coupling, neither edge is a threefold level that lies clear of the other bands, so no split-off energy is given."]}, "run_times": {"this_calculation": ["r²SCAN single point, 2 runs (50 atoms): 13 s (3×3×3 k-mesh) and 20 s (45 k-points) on 16 vCPUs (AMD EPYC).", "r²SCAN single point with band energies, 2 runs (50 atoms, 3×3×3 k-mesh): 43 s (bands at 34 k-points) and 45 s (bands at 38 k-points) on 16 vCPUs (AMD EPYC).", "r²SCAN+SOC single point with band energies (50 atoms, 3×3×3 k-mesh, with a search for the band edges over many further k-points): 69 s on 16 vCPUs (AMD EPYC).", "Together these used 51 vCPU-minutes."]}}